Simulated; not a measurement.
{"formula": "C10H4Fe2O7S", "space_group": "P-1", "property": "band gap", "method": {"name": "HSE06, without phonons or spin–orbit coupling, but for the values that name the coupling", "program": "dft", "known_error": ""}, "notes": ["If this gap lies between the filled and the empty d levels of Fe, HSE06 may overstate it, since in pyrite it sets such levels over 1 eV farther apart than GW does (Zhang and Jiang, 2021, Front. Chem. 9, 747972).", "Coordinates of k are in the reciprocal axes of the conventional cell."], "values": {"band_gap_eV": 3.67, "gap_type": "direct", "valence_top_at": "zone-boundary point k = (0, 0, 0.5)", "conduction_bottom_at": "zone-boundary point k = (0, 0, 0.5)", "least_direct_gap_eV": 3.67, "band_gap_with_spin_orbit_eV": 3.67}, "structure": {"cell": {"a": 6.545, "b": 6.696, "c": 15.482, "alpha": 86.47, "beta": 87.25, "gamma": 64.09}, "sites": [["Fe", "2i", 0.0963, 0.2882, 0.2927], ["Fe", "2i", 0.2256, 0.0594, 0.1589], ["H", "2i", 0.2406, -0.0213, 0.4842], ["H", "2i", 0.4006, 0.7083, 0.4489], ["H", "2i", 0.5141, -0.0955, 0.4344], ["H", "2i", 0.5412, -0.047, 0.2791], ["C", "2i", 0.0381, 0.9393, 0.3352], ["C", "2i", 0.032, 0.4875, 0.7831], ["C", "2i", 0.0532, 0.1978, 0.067], ["C", "2i", 0.0742, 0.6054, 0.613], ["C", "2i", 0.254, 0.9499, 0.3465], ["C", "2i", 0.3044, 0.3699, 0.3211], ["C", "2i", 0.3329, 0.7792, 0.1357], ["C", "2i", 0.3586, 0.8829, 0.4337], ["C", "2i", 0.3655, -0.0164, 0.2709], ["C", "2i", 0.4549, 0.0977, 0.1087], ["O", "2i", 0.0542, 0.7126, 0.9917], ["O", "2i", 0.0619, 0.1355, 0.6152], ["O", "2i", 0.1252, 0.3362, 0.829], ["O", "2i", 0.1742, 0.5414, 0.5502], ["O", "2i", 0.413, 0.5915, 0.1265], ["O", "2i", 0.3995, 0.8825, 0.9287], ["O", "2i", 0.4404, 0.4217, 0.3405], ["S", "2i", 0.0869, 0.8971, 0.7638]], "relaxed_in": "r²SCAN+rVV10", "starting_structure": "a measured one from the Crystallography Open Database"}, "ground_state": {"method": "r²SCAN+rVV10", "program": "dft", "energy_above_hull_meV_per_atom": 321, "band_gap_eV": 2.67, "magnetic_order": "none"}, "notes_on_the_results": {"notes": ["The valence bands are as high at the zone-boundary point k = (0.5, 0.5, 0.5), to within 0.01 eV.", "Spin–orbit coupling doesn't change the gap in r²SCAN on this structure, and so is taken not to change HSE06's.", "The remaining notes are on the crystal's structure and ground state.", "Its volume ends 10% smaller than in the measured structure from which it began. The calculation leaves out thermal and zero-point expansion."]}, "run_times": {"this_property": ["HSE06 single point with band energies (48 atoms, 18 k-points, bands at 6 k-points): 73 s on 32 vCPUs (Intel Xeon).", "r²SCAN single point, 2 runs (48 atoms): 23 s (24 k-points) and 48 s (72 k-points) on 16 vCPUs (Intel Xeon).", "r²SCAN single point with band energies, 2 runs (48 atoms, 24 k-points): 26 s (bands at 14 k-points) and 38 s (bands at 52 k-points) on 16 vCPUs (Intel Xeon).", "r²SCAN+SOC single point with band energies (48 atoms, 24 k-points, with a search for the band edges over many further k-points): 21 s on 16 vCPUs (AMD EPYC).", "Together these used 81 vCPU-minutes.", "Of these, the runs added for a study of the band edges with spin–orbit coupling (methods run: r²SCAN, r²SCAN+SOC) used 42 vCPU-minutes.", "A calculation may also rest on runs that weren't added for it."]}}